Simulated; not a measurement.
{"formula": "(NH4)2CrCl5·H2O", "space_group": "Pnma", "property": "electric field gradients and quadrupole couplings", "method": {"name": "r²SCAN+U+rVV10 (U = 1 eV on Cr)", "program": "dft", "known_error": "In our tests on 74 crystals, none a known magnet or with a U, 83 quadrupole couplings lay typically 10% from the measured ones, but small ones can be far off, and in four salts with nearly degenerate d orbitals Fe's Mössbauer splittings were mostly 1.6 to 3 times too large."}, "notes": ["The gradients are for atoms at rest. Vzz is the tensor's principal value of largest size. A coupling is the size of eQVzz/h, for the isotope's tabulated quadrupole moment Q (Stone, IAEA, INDC(NDS)-0833, 2021). A site's number counts its element's sites in the structure's order.", "The gradients are those of the magnetic state, whose order, uneven filling of the orbitals or slight distortion can give a site a gradient or an asymmetry that the structure's symmetry forbids. Where it makes a site's atoms differ, the largest is given. An NQR line leaves out the hyperfine field of that order, which would split it.", "Our tests had no ²H, and no ¹⁴N in a molecule. Where water or a CH₃, NH₃ or NH₄ group turns, a measured coupling is an average, and can be far smaller.", "The remaining notes are on the crystal's structure and ground state.", "In our tests on oxides, the gap in r²SCAN with a U missed measured ones by 0.5 eV on average, and was about as often too wide as too narrow.", "r²SCAN+U+rVV10 can choose the wrong magnetic order, or give one to a crystal that really has none."], "caution": "Some of these results are doubtful; see the notes after them.", "values": {"sites": {"N": {"Vzz_1e21_V_per_m2": 0.32, "asymmetry": 0.92, "isotope": "14N", "quadrupole_coupling_size_MHz": 0.16, "highest_NQR_line_MHz": 0.157}, "H1": {"Vzz_1e21_V_per_m2": 3.73, "asymmetry": 0.14, "isotope": "2H", "quadrupole_coupling_size_MHz": 0.257, "highest_NQR_line_MHz": 0.202}, "H2": {"Vzz_1e21_V_per_m2": 3.08, "asymmetry": 0.01, "isotope": "2H", "quadrupole_coupling_size_MHz": 0.213, "highest_NQR_line_MHz": 0.16}, "H3": {"Vzz_1e21_V_per_m2": 3.08, "asymmetry": 0.01, "isotope": "2H", "quadrupole_coupling_size_MHz": 0.213, "highest_NQR_line_MHz": 0.16}, "H4": {"Vzz_1e21_V_per_m2": 2.9, "asymmetry": 0.01, "isotope": "2H", "quadrupole_coupling_size_MHz": 0.2, "highest_NQR_line_MHz": 0.151}, "H5": {"Vzz_1e21_V_per_m2": 2.9, "asymmetry": 0.01, "isotope": "2H", "quadrupole_coupling_size_MHz": 0.2, "highest_NQR_line_MHz": 0.151}, "Cr": {"Vzz_1e21_V_per_m2": 2.18, "asymmetry": 0.54, "isotope": "53Cr", "quadrupole_coupling_size_MHz": 7.91, "highest_NQR_line_MHz": 4.15}, "O": {"Vzz_1e21_V_per_m2": -16.0, "asymmetry": 0.53, "isotope": "17O", "quadrupole_coupling_size_MHz": 9.91, "highest_NQR_line_MHz": 2.83}, "Cl1": {"Vzz_1e21_V_per_m2": 12.5, "asymmetry": 0.07, "Vzz_axis": "towards a neighbouring Cr", "isotope": "35Cl", "quadrupole_coupling_size_MHz": 24.7, "highest_NQR_line_MHz": 12.4}, "Cl2": {"Vzz_1e21_V_per_m2": 10.7, "asymmetry": 0.07, "Vzz_axis": "towards a neighbouring Cr", "isotope": "35Cl", "quadrupole_coupling_size_MHz": 21.1, "highest_NQR_line_MHz": 10.6}, "Cl3": {"Vzz_1e21_V_per_m2": 10.8, "asymmetry": 0.16, "Vzz_axis": "towards a neighbouring Cr", "isotope": "35Cl", "quadrupole_coupling_size_MHz": 21.3, "highest_NQR_line_MHz": 10.7}, "Cl4": {"Vzz_1e21_V_per_m2": 10.9, "asymmetry": 0.23, "Vzz_axis": "towards a neighbouring Cr", "isotope": "35Cl", "quadrupole_coupling_size_MHz": 21.5, "highest_NQR_line_MHz": 10.9}}}, "structure": {"cell": {"a": 13.514, "b": 9.789, "c": 6.838}, "sites": [["N", "8d", 0.1362, -0.0068, 0.1679], ["H", "8d", 0.0324, 0.6692, 0.5519], ["H", "8d", 0.0621, 0.5094, 0.2003], ["H", "8d", 0.1435, -0.0105, 0.0188], ["H", "8d", 0.1668, 0.0818, 0.2221], ["H", "8d", 0.1705, 0.5901, 0.2299], ["Cr", "4c", 0.1103, 0.25, 0.6954], ["O", "4c", 0.4887, 0.25, 0.9797], ["Cl", "4c", 0.0077, 0.25, 0.9719], ["Cl", "4c", 0.2169, 0.25, 0.4228], ["Cl", "4c", 0.2478, 0.25, 0.8998], ["Cl", "8d", 0.1052, 0.0085, 0.6848]], "relaxed_in": "r²SCAN+U+rVV10 (U = 1 eV on Cr)", "starting_structure": "a calculated one from the Materials Project"}, "ground_state": {"method": "r²SCAN+U+rVV10", "program": "dft", "energy_above_hull_meV_per_atom": 0, "magnetic_order": "antiferromagnetic"}, "notes_on_the_results": {"notes": ["By Löwdin's projections, Cl1's p orbital along the axis of Vzz holds 1.72 electrons, and the two across it 1.94 each on average; Cl3's p orbital along the axis of Vzz holds 1.72 electrons, and the two across it 1.91 each on average; Cl4's p orbital along the axis of Vzz holds 1.73 electrons, and the two across it 1.92 each on average. These counts move charge from anions to cations, so they compare only between sites with like neighbours, and to about 0.03 electron. In our tests such counts followed large changes of a gradient, but not always those of about 10%.", "Where the asymmetry is near 1, Vzz's sign and axis say little."]}, "run_times": {"this_property": ["r²SCAN+U+rVV10 single point with electric field gradients (76 atoms, 48 k-points, spin-polarised): 61 s on 16 vCPUs (AMD EPYC).", "r²SCAN+U+rVV10 single point (76 atoms, 48 k-points, spin-polarised): 3.5 min on 16 vCPUs (Intel Xeon).", "Together these used 72 vCPU-minutes."]}}